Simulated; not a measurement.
{"material": "amorphous Ta₈₅Ti₁₅ oxide", "family": "optical oxide films and glasses", "design": {"base": "Ta", "second": "Ti", "second_percent": 15, "third": null, "third_percent": 0, "fourth": null, "fourth_percent": 0}, "nominal_atomic_percent": {"O": 70.8, "Ta": 24.82, "Ti": 4.38}, "method": "One cell of this glass, which learned potentials quenched from the melt and DFT then relaxed. One cell's values scatter about the glass's. Springs kept the hot anions from pairing. So fast a quench leaves more disorder than a real glass has, and the composition may really crystallise or unmix. VASP then calculated the cells in r²SCAN+rVV10 at one k-point, without spin. A cell counts as relaxed if no force is over 0.15 eV/Å. A learned potential proposes how the ions follow a strain or a field, and directions in which it slides are pinned. That can leave one cell's modulus a fifth too high. The moduli are Voigt's averages, an upper bound. Neighbours are counted within 1.32 times the cation's usual distance to its three nearest anions, and their means are over the cations. The mean bond length averages each kind of bond's median. The formation energy is from the elements' crystals and molecules, whose runs had their own cutoff and k-meshes, with no correction. The electrons' responses are plain r²SCAN's. The spectrum is of independent electrons on a finer mesh, with the empty bands raised by HSE06's shift. Tauc's line is fitted where α is 30,000 to 200,000 per cm, and no gap is given where it ends well below the cells' lowest transitions. The index is at 633 nm, from ε∞ in a finite field, with that spectrum's dispersion.", "check_against_measurements": {"summary": "Against measurements on dense films and bulk glasses of oxides and oxynitrides, this method's mean error, and its root-mean-square error in a change, were: density 1% low and 5% (45 cases); Young's modulus 18% low and 21% (29 cases); index 1% high and 3% (34 cases); dielectric constant κ 3% low and 37% (76 cases); Tauc gap 13% low and 23% (31 cases, and 1 with no value). Over amorphous materials of all sorts, they were 1% high and 2% for 50 bond lengths, and 1% high and 13% for 53 coordination numbers. No formation energy or thermal conductivity was compared.", "properties": {"density": {"bar": "met", "least_change_taken_as_resolved": "12%"}, "Young's modulus": {"bar": "missed, with an error in a change of 21% (23% among films), against a bar of 11% and 64% for predicting no change", "least_change_taken_as_resolved": "26%"}, "refractive index": {"bar": "missed, with an error in a change of 4.1% among films, against a bar of 3.5% and 19% for predicting no change", "least_change_taken_as_resolved": "7%"}, "dielectric constant κ": {"bar": "missed, with an error in a change of 37% (45% among films), against a bar of 15% and 90% for predicting no change", "least_change_taken_as_resolved": "57%"}, "Tauc gap": {"bar": "missed, with an error in a change of 23%, against a bar of 9% and 39% for predicting no change", "least_change_taken_as_resolved": "26%"}, "mean bond length": {"bar": "missed, with an error in a change of 2.7% among films, against a bar of 2% and 22% for predicting no change", "least_change_taken_as_resolved": "4%"}, "mean coordination number": {"bar": "missed, with an error in a change of 13% (15% among films), against a bar of 10% and 69% for predicting no change", "least_change_taken_as_resolved": "17%"}}}, "atoms_in_the_cell": {"O": 70, "Ta": 24, "Ti": 5}, "density_g_per_cm3": 7.063, "youngs_modulus_gpa": 101.484, "mean_coordination": 5.517, "mean_bond_length_angstrom": 1.938, "formation_energy_ev_per_atom": -3.06, "static_dielectric_constant": 20.268, "refractive_index": 2.156, "tauc_gap_ev": 4.43, "bulk_modulus_gpa": 69.788, "shear_modulus_gpa": 40.347, "electronic_dielectric_constant": 4.445, "hse06_gap_between_levels_at_gamma_ev": 4.471, "failures": [], "structure_from_the_learned_potential": {"cubic_cell_side_angstrom": 11.05, "positions_angstrom": {"O": [[7.475, 5.197, 4.809], [3.117, 5.894, 10.871], [8.113, 3.616, 2.554], [8.415, 4.212, 10.149], [4.151, 9.248, 4.867], [10.53, 8.416, 0.815], [3.273, 6.754, 5.035], [1.066, 8.887, 10.089], [4.737, 1.529, 6.929], [9.974, 10.152, 9.76], [9.909, 4.767, 4.094], [10.126, 4.387, 6.737], [10.332, 4.917, 1.388], [8.513, 8.097, 10.002], [6.992, 3.226, 6.528], [9.448, 1.77, 3.388], [1.596, 5.484, 3.84], [3.703, 4.462, 8.654], [3.683, 9.809, 7.522], [4.746, 10.642, 1.767], [10.082, 10.25, 6.221], [0.101, 6.619, 5.668], [5.833, 7.052, 10.702], [5.171, 8.029, 2.433], [3.292, 4.326, 2.37], [5.161, 4.416, 11.002], [5.506, 3.084, 3.115], [3.259, 1.399, 2.733], [1.892, 10.214, 1.361], [2.534, 8.064, 2.822], [7.903, 0.636, 8.422], [6.125, 5.122, 8.63], [3.493, 2.422, 10.902], [8.128, 5.866, 7.113], [7.851, 10.938, 0.056], [0.539, 0.262, 3.942], [5.239, 0.581, 4.465], [3.721, 8.638, 11.021], [6.908, 5.835, 1.82], [0.79, 2.855, 3.012], [4.563, 4.458, 6.019], [8.017, 8.381, 1.906], [4.095, 7.47, 8.645], [10.571, 5.942, 10.069], [6.074, 9.65, 9.433], [8.997, 10.112, 4.0], [6.173, 2.378, 8.864], [2.622, 0.566, 5.46], [2.208, 2.149, 8.048], [6.194, 10.573, 6.559], [6.99, 2.299, 0.482], [7.142, 0.754, 2.523], [10.99, 1.972, 5.941], [1.741, 4.35, 6.869], [9.069, 7.855, 5.598], [3.498, 10.984, 9.768], [8.097, 9.194, 7.583], [0.959, 0.887, 10.423], [9.759, 2.518, 0.786], [1.397, 8.728, 5.597], [10.768, 7.932, 8.117], [10.877, 8.05, 3.388], [5.07, 5.739, 3.715], [6.723, 8.712, 4.686], [8.119, 0.748, 5.761], [1.257, 3.873, 0.122], [2.79, 3.122, 4.898], [10.836, 3.18, 9.037], [10.037, 10.771, 1.502], [5.714, 6.821, 6.144]], "Ta": [[1.47, 7.35, 4.217], [5.104, 7.669, 4.555], [6.697, 4.556, 3.191], [3.485, 9.261, 1.659], [6.45, 5.134, 6.739], [10.109, 3.569, 2.647], [9.987, 0.782, 4.863], [6.662, 3.522, 10.21], [4.3, 9.322, 9.257], [10.318, 4.068, 10.637], [9.618, 9.122, 2.456], [4.578, 5.975, 9.644], [3.023, 4.134, 0.547], [5.317, 1.15, 2.796], [10.354, 7.781, 10.005], [7.876, 9.729, 5.809], [6.694, 1.467, 7.17], [1.931, 1.631, 3.949], [8.097, 10.04, 9.393], [4.188, 10.837, 6.038], [10.744, 8.489, 6.383], [0.411, 10.285, 0.086], [3.36, 4.864, 4.269], [9.417, 5.713, 5.663]], "Ti": [[6.512, 7.467, 1.268], [3.316, 3.517, 7.193], [2.531, 1.432, 9.723], [8.34, 1.161, 1.215], [0.379, 3.223, 7.308]]}}, "structure_relaxed_by_dft": {"cubic_cell_side_angstrom": 11.026, "positions_angstrom": {"O": [[7.453, 5.201, 4.81], [3.08, 5.878, 10.835], [8.095, 3.615, 2.56], [8.381, 4.188, 10.126], [4.137, 9.245, 4.812], [10.525, 8.386, 0.834], [3.277, 6.74, 5.036], [1.086, 8.871, 10.086], [4.718, 1.544, 6.898], [9.958, 10.121, 9.758], [9.879, 4.787, 4.069], [10.112, 4.365, 6.688], [10.313, 4.925, 1.366], [8.48, 8.085, 10.004], [6.991, 3.232, 6.525], [9.429, 1.749, 3.332], [1.581, 5.447, 3.871], [3.702, 4.408, 8.653], [3.681, 9.796, 7.496], [4.75, 10.603, 1.76], [10.069, 10.247, 6.196], [0.108, 6.612, 5.67], [5.813, 7.045, 10.671], [5.159, 7.992, 2.424], [3.276, 4.324, 2.375], [5.129, 4.42, 11.003], [5.481, 3.088, 3.111], [3.245, 1.397, 2.71], [1.892, 10.203, 1.381], [2.513, 8.002, 2.798], [7.891, 0.635, 8.412], [6.107, 5.115, 8.629], [3.521, 2.399, 10.9], [8.121, 5.869, 7.114], [7.835, 10.92, 0.07], [0.536, 0.23, 3.902], [5.221, 0.607, 4.443], [3.703, 8.607, 11.005], [6.89, 5.822, 1.795], [0.788, 2.849, 3.007], [4.568, 4.444, 6.012], [8.005, 8.361, 1.919], [4.061, 7.447, 8.609], [10.553, 5.925, 10.025], [6.056, 9.637, 9.41], [8.969, 10.102, 3.994], [6.137, 2.356, 8.855], [2.595, 0.551, 5.454], [2.198, 2.128, 8.021], [6.185, 10.558, 6.537], [6.942, 2.303, 0.519], [7.136, 0.74, 2.544], [11.02, 1.979, 5.869], [1.761, 4.341, 6.85], [9.055, 7.852, 5.568], [3.466, 10.955, 9.755], [8.105, 9.176, 7.566], [0.95, 0.918, 10.415], [9.731, 2.52, 0.775], [1.424, 8.708, 5.613], [10.757, 7.94, 8.117], [10.861, 8.047, 3.424], [5.063, 5.736, 3.715], [6.711, 8.683, 4.671], [8.111, 0.764, 5.749], [1.247, 3.835, 0.097], [2.8, 3.095, 4.896], [10.804, 3.172, 8.987], [10.021, 10.749, 1.498], [5.695, 6.816, 6.145]], "Ta": [[1.478, 7.321, 4.235], [5.096, 7.651, 4.536], [6.672, 4.555, 3.185], [3.476, 9.225, 1.673], [6.434, 5.134, 6.733], [10.086, 3.578, 2.631], [9.974, 0.777, 4.827], [6.627, 3.513, 10.196], [4.274, 9.293, 9.237], [10.291, 4.062, 10.594], [9.612, 9.099, 2.455], [4.558, 5.968, 9.63], [3.014, 4.117, 0.547], [5.302, 1.155, 2.758], [10.34, 7.775, 9.997], [7.873, 9.712, 5.791], [6.688, 1.466, 7.152], [1.919, 1.617, 3.944], [8.068, 10.011, 9.387], [4.181, 10.818, 6.006], [10.736, 8.483, 6.378], [0.421, 10.285, 0.095], [3.353, 4.841, 4.273], [9.385, 5.722, 5.65]], "Ti": [[6.505, 7.46, 1.256], [3.334, 3.47, 7.187], [2.527, 1.442, 9.714], [8.325, 1.166, 1.24], [0.392, 3.227, 7.265]]}}, "run_times": ["melt and quench on the learned potential PET-MAD-S 1.6 (with VASP's single points, to correct its pressure), 6 runs (96 to 103 atoms): 4,967 to 9,710 s each on 4 vCPUs (AMD EPYC, Intel Xeon).", "r²SCAN+rVV10 relaxation in VASP, 6 runs (96 to 103 atoms): 467 to 3,101 s each on 16 vCPUs (AMD EPYC, Intel Xeon).", "r²SCAN response to a field in VASP, 4 runs (96 to 103 atoms): 2,566 to 3,704 s each on 16 vCPUs (AMD EPYC).", "r²SCAN+rVV10 force constants in VASP, 4 runs (96 to 103 atoms): 772 to 1,025 s each on 16 vCPUs (AMD EPYC, Intel Xeon).", "r²SCAN+rVV10 elastic constants in VASP, 6 runs (96 to 103 atoms): 1,279 to 1,786 s each on 16 vCPUs (AMD EPYC, Intel Xeon).", "HSE06 levels in VASP, 4 runs (96 to 103 atoms): 296 to 345 s each on 16 vCPUs (AMD EPYC, Intel Xeon).", "r²SCAN optical spectrum in VASP, 4 runs (96 to 103 atoms): 771 to 1,190 s each on 16 vCPUs (AMD EPYC, Intel Xeon)."]}